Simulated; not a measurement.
{"formula": "CsCuFe2Cl8", "space_group": "C2/m", "property": "relaxed structure and formation energy", "method": {"name": "r²SCAN+U+rVV10 (U = 2.5 eV on Fe)", "program": "dft", "known_error": "On oxides and halides with a U in our tests, it missed measured formation enthalpies by 0.03 eV per atom and volumes by 2% on average. Its competing phases and elements may have used any of our builds. Put on one zero, their energies agreed within 0.13 meV per atom in nine of ten, but about one magnetic run in fifty ended in another state."}, "notes": ["A learned potential took the relaxation's first steps, and DFT finished it. No distortion of lower symmetry was looked for, except any that an order of spins or orbitals brings, so the crystal may be unstable against one.", "The hull is built from a list of measured and predicted phases of these elements, in the same method. Most of those were relaxed by a learned potential and then loosely by DFT, which in a few left the potential's cell as it was.", "The energies of the metals with a U, and of O₂, F₂ and Cl₂, each have a shift that is fitted to measured formation enthalpies.", "A label such as Cl1 counts that element's sites, in the structure's order.", "The formation energy is relative to bcc Cs, fcc Cu, Fe's fitted energy and Cl₂'s fitted energy.", "Our list of phases has no other structure of this formula, so none was compared.", "r²SCAN binds monovalent Cu in halides too weakly against divalent Cu and the metal, by 0.3 to 0.5 eV for each Cu atom in our tests against measurement. So it makes the real CuCl, CuBr and CuI unstable, and halides with less Cu too stable.", "Its gap is called direct or indirect in the zone of the magnetic cell, which is twice as large as the crystal's primitive cell and folds its bands.", "In our tests on five chlorides and bromides, the gap in r²SCAN with a U was up to 1.5 eV too narrow.", "r²SCAN+U+rVV10 can choose the wrong magnetic order, or give one to a crystal that really has none."], "structure": {"cell": {"a": 12.329, "b": 6.693, "c": 8.716, "beta": 112.26}, "sites": [["Cs", "2a", 0, 0, 0], ["Cu", "2d", 0, 0.5, 0.5], ["Fe", "4i", 0.1887, 0, 0.6606], ["Cl", "4i", 0.1993, 0, 0.4156], ["Cl", "4i", 0.3634, 0, 0.8592], ["Cl", "8j", 0.088, 0.2588, 0.7066]], "relaxed_in": "r²SCAN+U+rVV10 (U = 2.5 eV on Fe)", "before_relaxation": {"source": "a calculated one from the Alexandria database", "space_group": "C2/m", "cell": {"a": 13.47, "b": 6.781, "c": 9.03, "beta": 115}, "sites": [["Cs", "2a", 0, 0, 0], ["Cu", "2d", 0, 0.5, 0.5], ["Fe", "4i", 0.1858, 0, 0.6624], ["Cl", "4i", 0.1846, 0, 0.4197], ["Cl", "4i", 0.3533, 0, 0.8574], ["Cl", "8j", 0.0953, 0.2602, 0.7021]]}}, "values": {"formation_energy_eV_per_atom": -1.176, "energy_above_hull_meV_per_atom": 87, "band_gap_eV": 0.74, "gap_is_direct": true, "least_direct_gap_eV": 0.74, "density_g_per_cm3": 2.95, "volume_Å3_per_atom": 27.73, "magnetic_order": "antiferromagnetic", "kind_of_order_is_decided_in_this_method": true, "net_moment_μB_per_formula_unit": 0.0, "dimensions_of_bonding": 3, "is_polar": false, "nearest_neighbours_Å": {"Fe–Cl": 2.19, "Cu–Cl": 2.36, "Cs–Cl": 3.52}, "neighbours": {"Cs": "10 Cl (2 at 3.52, 4 at 3.58 and 4 at 3.74 Å)", "Cu": "4 Cl at 2.36 Å [CuCl₄ square, angles 87 to 93°]", "Fe": "4 Cl (2 at 2.19 and 2 at 2.25 Å) [FeCl₄ tetrahedron, angles 100 to 114°]", "Cl1": "1 Fe at 2.19 Å and 1 Cs at 3.52 Å", "Cl2": "1 Fe at 2.19 Å and 2 Cs at 3.74 Å", "Cl3": "1 Fe at 2.25 Å, 1 Cu at 2.36 Å (Fe–Cl–Cu 121°) and 1 Cs at 3.58 Å"}, "lowest_mixture_of_other_formulas": [{"formula": "Cs3Fe2Cl9", "space_group": "P6_3/mmc", "share_of_atoms": 0.389, "formation_energy_eV_per_atom": -1.696, "structure_is_from": "the Materials Project"}, {"formula": "CuCl2", "space_group": "C2/m", "share_of_atoms": 0.25, "formation_energy_eV_per_atom": -0.73, "structure_is_from": "the Materials Project"}, {"formula": "FeCl2", "space_group": "C2/m", "share_of_atoms": 0.25, "formation_energy_eV_per_atom": -1.217, "structure_is_from": "the Materials Project"}, {"formula": "FeCl3", "space_group": "R-3", "share_of_atoms": 0.111, "formation_energy_eV_per_atom": -1.054, "structure_is_from": "the Materials Project"}], "energy_above_that_mixture_meV_per_atom": 87}, "notes_on_the_results": {"notes": ["Through its 4 Cl, Cu shares corners with 4 Fe. Through its 4 Cl, Fe shares corners with 2 Cu. That count leaves out Cs.", "Occupations of the d shells' natural orbitals, out of 1 for each spin, with U = 2.5 eV on Fe: Fe, majority 1.00 × 4, 0.99 and minority 0.29, 0.26, 0.21, 0.14, 0.12."]}, "run_times": {"relaxation_and_ground_state": ["The learned potential PET-OMat, first guess at the structure, which DFT may not use (12 atoms): 15 s on 4 vCPUs (Intel Xeon).", "r²SCAN+U+rVV10 single point, 3 runs (12 atoms): from 17 s to 23 s (both of those: 30 k-points, spin-polarised) on 4 vCPUs (Intel Xeon), summing to 58 s.", "r²SCAN+U+rVV10 single point, 21 runs (spin-polarised): from 8 s (12 atoms, 72 k-points, light settings) to 45 s (24 atoms, 72 k-points) on 16 vCPUs, summing to 6.8 min.", "r²SCAN+U+rVV10 relaxation, 2 runs (12 atoms, 60 k-points, spin-polarised): 12 s (2 steps) and 15 s (6 steps) on 16 vCPUs (Intel Xeon).", "r²SCAN+U+rVV10 single point with band energies, 2 runs (24 atoms, 72 k-points, spin-polarised): 31 s (bands at 7 k-points) and 73 s (bands at 100 k-points) on 16 vCPUs.", "Together these used 2.5 vCPU-hours."]}}